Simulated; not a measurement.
{"formula": "Cs2GeSe3", "space_group": "C2/m", "property": "infrared spectrum", "method": {"name": "r²SCAN+rVV10, from the harmonic vibrations at Γ and the Born charges, with the response to a field in r²SCAN", "program": "dft", "known_error": "In our tests of r²SCAN on 200 measured infrared and Raman lines of 41 crystals, half of the frequencies were within 1.6% and nine in ten within 7%, soft ones worst, but no intensity was compared with a measurement."}, "notes": ["By symmetry, the optical modes are 11Ag + 7Bg, seen in Raman spectra alone; and 5Au + 10Bu, seen in infrared spectra alone.", "Only a few kinds of bond are examined in naming a mode's motion, so it may also stretch others.", "The lines are at their harmonic, transverse frequencies. Stability away from Γ wasn't calculated. Intensities are areas, averaged over directions and for a mole of the formula as it's written. A relative one has the largest as 100, and is null where symmetry forbids the line. Brackets give the direction of the field that is absorbed. Only the main shares of the kinetic energy are given.", "The remaining notes are on the crystal's structure and ground state.", "The gap in r²SCAN+rVV10 is typically 20 to 30% too narrow, by our tests."], "caution": "Some of these results are doubtful; see the notes after them.", "structure": {"cell": {"a": 14.068, "b": 7.383, "c": 10.244, "beta": 123.53}, "sites": [["Cs", "4i", 0.0847, 0, 0.3615], ["Cs", "4i", 0.2991, 0, 0.1782], ["Ge", "4i", 0.3844, 0, 0.8168], ["Se", "4g", 0, 0.2582, 0], ["Se", "4i", 0.2053, 0, 0.7722], ["Se", "4i", 0.3941, 0, 0.6001]], "relaxed_in": "r²SCAN+rVV10", "starting_structure": "a calculated one from the Materials Project"}, "values": {"infrared_active_lines": 15, "strongest_line_cm-1": 258, "its_intensity_km_per_mol": 236, "total_intensity_km_per_mol": 673, "highest_polar_longitudinal_frequency_cm-1": 330, "lines": [{"frequency_cm-1": 19, "symmetry": "Bg", "relative_intensity": null, "raman_active": true, "kinetic_energy": "Se 57%, Cs 42%", "motion": "turns Ge₂Se₆ groups"}, {"frequency_cm-1": 34, "symmetry": "Au (∥ b)", "relative_intensity": 0, "raman_active": false, "kinetic_energy": "Cs 70%, Se 30%"}, {"frequency_cm-1": 35, "symmetry": "Bg", "relative_intensity": null, "raman_active": true, "kinetic_energy": "Cs 59%, Se 38%"}, {"frequency_cm-1": 37, "symmetry": "Bu (⊥ b)", "relative_intensity": 8, "raman_active": false, "kinetic_energy": "Se 57%, Cs 39%"}, {"frequency_cm-1": 39, "symmetry": "Ag", "relative_intensity": null, "raman_active": true, "kinetic_energy": "Cs 85%"}, {"frequency_cm-1": 40, "symmetry": "Ag", "relative_intensity": null, "raman_active": true, "kinetic_energy": "Cs 71%, Se 25%"}, {"frequency_cm-1": 56, "symmetry": "Ag", "relative_intensity": null, "raman_active": true, "kinetic_energy": "Cs 90%"}, {"frequency_cm-1": 57, "symmetry": "Bu (⊥ b)", "relative_intensity": 0, "raman_active": false, "kinetic_energy": "Cs 92%"}, {"frequency_cm-1": 58, "symmetry": "Bu (⊥ b)", "relative_intensity": 0, "raman_active": false, "kinetic_energy": "Cs 87%"}, {"frequency_cm-1": 60, "symmetry": "Bg", "relative_intensity": null, "raman_active": true, "kinetic_energy": "Se 64%, Cs 36%"}, {"frequency_cm-1": 60, "symmetry": "Ag", "relative_intensity": null, "raman_active": true, "kinetic_energy": "Cs 94%"}, {"frequency_cm-1": 64, "symmetry": "Au (∥ b)", "relative_intensity": 16, "raman_active": false, "kinetic_energy": "Cs 48%, Se 37%, Ge 16%"}, {"frequency_cm-1": 70, "symmetry": "Bg", "relative_intensity": null, "raman_active": true, "kinetic_energy": "Se 47%, Cs 42%"}, {"frequency_cm-1": 75, "symmetry": "Bu (⊥ b)", "relative_intensity": 12, "raman_active": false, "kinetic_energy": "Cs 56%, Se 31%"}, {"frequency_cm-1": 79, "symmetry": "Ag", "relative_intensity": null, "raman_active": true, "kinetic_energy": "Se 47%, Cs 36%, Ge 17%"}, {"frequency_cm-1": 82, "symmetry": "Bu (⊥ b)", "relative_intensity": 11, "raman_active": false, "kinetic_energy": "Se 68%, Cs 26%"}, {"frequency_cm-1": 85, "symmetry": "Au (∥ b)", "relative_intensity": 0, "raman_active": false, "kinetic_energy": "Se 68%, Cs 32%", "motion": "bends Ge₂Se₆ groups"}, {"frequency_cm-1": 92, "symmetry": "Bg", "relative_intensity": null, "raman_active": true, "kinetic_energy": "Se 82%, Cs 18%", "motion": "bends Ge₂Se₆ groups"}, {"frequency_cm-1": 100, "symmetry": "Au (∥ b)", "relative_intensity": 6, "raman_active": false, "kinetic_energy": "Se 89%", "motion": "bends Ge₂Se₆ groups"}, {"frequency_cm-1": 103, "symmetry": "Ag", "relative_intensity": null, "raman_active": true, "kinetic_energy": "Se 76%", "motion": "bends Ge₂Se₆ groups"}, {"frequency_cm-1": 110, "symmetry": "Ag", "relative_intensity": null, "raman_active": true, "kinetic_energy": "Se 79%", "motion": "bends Ge₂Se₆ groups"}, {"frequency_cm-1": 120, "symmetry": "Bg", "relative_intensity": null, "raman_active": true, "kinetic_energy": "Se 66%, Ge 32%", "motion": "bends Ge₂Se₆ groups"}, {"frequency_cm-1": 120, "symmetry": "Bu (⊥ b)", "relative_intensity": 16, "raman_active": false, "kinetic_energy": "Se 88%", "motion": "bends Ge₂Se₆ groups"}, {"frequency_cm-1": 124, "symmetry": "Bu (⊥ b)", "relative_intensity": 3, "raman_active": false, "kinetic_energy": "Se 87%", "motion": "bends Ge₂Se₆ groups"}, {"frequency_cm-1": 143, "symmetry": "Ag", "relative_intensity": null, "raman_active": true, "kinetic_energy": "Se 76%, Ge 24%", "motion": "bends Ge₂Se₆ groups"}, {"frequency_cm-1": 185, "symmetry": "Bg", "relative_intensity": null, "raman_active": true, "kinetic_energy": "Ge 52%, Se 48%", "motion": "stretches Ge–Se antisymmetrically"}, {"frequency_cm-1": 199, "symmetry": "Bu (⊥ b)", "relative_intensity": 16, "raman_active": false, "kinetic_energy": "Se 88%", "motion": "stretches Ge–Se"}, {"frequency_cm-1": 208, "symmetry": "Ag", "relative_intensity": null, "raman_active": true, "kinetic_energy": "Se 98%", "motion": "stretches Ge–Se symmetrically"}, {"frequency_cm-1": 255, "symmetry": "Au (∥ b)", "relative_intensity": 24, "raman_active": false, "kinetic_energy": "Ge 64%, Se 36%", "motion": "stretches Ge–Se"}, {"frequency_cm-1": 258, "symmetry": "Bu (⊥ b)", "relative_intensity": 100, "raman_active": false, "kinetic_energy": "Ge 51%, Se 49%", "motion": "stretches Ge–Se"}, {"frequency_cm-1": 293, "symmetry": "Ag", "relative_intensity": null, "raman_active": true, "kinetic_energy": "Ge 63%, Se 37%", "motion": "stretches Ge–Se symmetrically"}, {"frequency_cm-1": 313, "symmetry": "Ag", "relative_intensity": null, "raman_active": true, "kinetic_energy": "Ge 63%, Se 36%", "motion": "stretches Ge–Se antisymmetrically"}, {"frequency_cm-1": 314, "symmetry": "Bu (⊥ b)", "relative_intensity": 71, "raman_active": false, "kinetic_energy": "Ge 64%, Se 36%", "motion": "stretches Ge–Se antisymmetrically"}]}, "ground_state": {"method": "r²SCAN+rVV10", "program": "dft", "energy_above_hull_meV_per_atom": 0, "magnetic_order": "none"}, "notes_on_the_results": {"notes": ["The Born charges, as means over directions and each element's atoms, are 1.31 for Cs, 2.34 for Ge and −1.65 for Se. A line's dipole needn't follow from the mean Born charges, since their principal values run from 1.02 to 1.60 for Cs, from 1.23 to 3.36 for Ge and from −2.49 to −0.85 for Se.", "The lowest vibration at Γ, at 19 cm⁻¹, is too near zero to tell whether the crystal would distort.", "The remaining notes are on the crystal's structure and ground state.", "Learned potentials relaxed some other structures of this formula and put them higher, and DFT didn't calculate them, so one may still be lower."]}, "run_times": {"this_property": ["r²SCAN+rVV10 finite-difference Γ-point phonons with their ground state (12 atoms, 36 k-points): 1.7 min on 16 vCPUs (Intel Xeon).", "r²SCAN DFPT permittivity and Born charges with their ground state (12 atoms, 36 k-points, further k-points of its own for the field's response): 4 s on one H100 GPU.", "Together these used 27 vCPU-minutes and 4 s of an H100."]}}